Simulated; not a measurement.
{"material": "amorphous HfAl₂O₅", "defect": "La in place of Hf", "method": "These results are calculated by density functional theory, in the hybrid HSE06 unless a key names another functional. The film is modelled by 6 periodic cells, with no surface, which were chosen from 8 for a low energy and a wide gap. First the learned potential PET-MAD-S 1.6 quenched them from the melt at about 70 K/ps, with springs to keep hot anions from pairing. r²SCAN then aged each by keeping whichever of over 100 local disturbances lowered it, and r²SCAN+rVV10 relaxed it to zero stress. Plain r²SCAN then relaxed its atoms once more. Each site is a random Hf atom of a cell. The film only relaxes about the defect, and isn't melted or annealed with it, so an impurity that was there during growth may be bonded otherwise. Our plane-wave PAW DFT code relaxed each charge at fixed volume and spin, first in r²SCAN (500 eV) from distorted starts and from the neighbouring charges' structures, and then in HSE06 (450 eV) from the best of those, at the k-point (¼, ¼, ¼), with Γ too for the band edges. Spin–orbit coupling and zero-point motion are left out. Charged cells have Kumagai and Oba's correction, and vertical levels that of Gake et al., both in our own code, with the film's dielectric constants from perturbation theory in r²SCAN, at Γ in one to three of its cells.", "known_error": "In our tests, mostly on vacancies, H and main-group guests in oxides and nitrides, a site's thermodynamic level in HSE06 moved by 0.05 eV in VASP at the same structures (root mean square), by 0.2 in a cell four times as large, and by 0.2 with 60% more starts, which moved a mean of six sites by 0.1. Most hardly moved, and a few by 1 eV or more. Those starts moved HSE06's vertical levels by 0.4 eV, and formation energies in both HSE06 and r²SCAN by 0.2, apart from two sites in Si₃N₄. Where we compared them, HSE06's gaps of such cells lay from about 1.5 eV under measured ones (SiO₂ and AlN) to about 1 over (Nb₂O₅), so whether a level near an edge is in a real film's gap isn't settled.", "check_against_measurements": "In HSE06, eleven vertical levels in amorphous oxides were 0.9 eV from measured absorption, photoemission and detrapping energies (root mean square), which misses our bar of 0.6, though an absorption also has the attraction that these leave out. The error in a change was 1.2 eV, against 2.1 for predicting none. HSE06's thermodynamic levels in two silicate glasses failed against redox potentials in melts: under 80% of pairs were in order, and changes were worse than predicting none. A melt compensates each charge and these cells don't, and the errors follow the defect's charge, by about 1 eV for each unit.", "definitions": "A level is the Fermi level at which two relaxed charges are equal in energy, whatever barrier lies between them. A vertical level keeps the atoms of its first charge, and has no attraction between electron and hole. Each method's edges are its own highest filled and lowest empty levels of the same cell with nothing added. They can be tail states, and they and the film's own traps can lie on the miscoordinated atoms that a fast quench leaves. U is the level at which a charge gains an electron less that at which it loses one. It is given only at sites where every carrier is on or beside the defect, and the spin on the La changes in both steps with no bond between anions made or broken, so its mean needn't be the difference of the mean levels. A carrier counts as spread if under about half of it lies in a sphere of 15 atoms' volume. So small a cell can't hold a shallow, hydrogen-like state. A state with no unpaired electron is spin-restricted. Each method has its own state of each charge, which is the lowest that it found, except that one with a spread carrier has to be 0.7 eV lower to count, and one with a carrier trapped elsewhere 0.5 eV. Charges that weren't tried can be lower, as the film itself can trap further carriers. A bond is any contact within 0.45 Å of the covalent radii's sum that no third atom bridges at over 80°. Formation energies have the Fermi level at the method's own valence edge, and exchange atoms with double hcp La and hcp Hf. They leave out what the glass itself gained, where undoing the defect shows a gain. If the La held all the change, its formal valence would be the charge plus 4. An atom's spin or share is that in its Voronoi cell.", "charges_tried": ["0", "−1"], "site": "1 of 6", "place_angstrom": [0.49, 6.99, 10.68], "bonds_of_the_Hf_that_was_there_in_r2scan": "O at 2.04, O at 2.08, O at 2.10, O at 2.13, O at 2.14, O at 2.20, O at 2.69, O at 2.80 Å", "the_host_cells_atoms_by_number_of_bonds_in_r2scan": {"Al": {"4": 7, "5": 19, "6": 2}, "Hf": {"5": 1, "6": 4, "7": 8, "8": 1}, "O": {"2": 2, "3": 48, "4": 20}}, "structure_before_relaxing_made_from_the_r2scan_host": {"lattice_angstrom": [[10.701, 0.429, -0.087], [0.432, 10.55, 0.058], [-0.091, 0.06, 11.03]], "positions_angstrom": {"Al1": [8.18, 1.33, 3.96], "Al2": [1.84, 8.14, 5.42], "Al3": [6.03, 7.65, 1.26], "Al4": [7.5, 6.1, 3.25], "Al5": [4.05, 1.26, 1.24], "Al6": [1.04, 1.0, 4.58], "Al7": [5.02, 3.07, 10.17], "Al8": [5.67, 1.06, 7.17], "Al9": [3.54, 5.79, 11.49], "Al10": [9.41, 4.62, 0.32], "Al11": [4.93, 4.91, 3.36], "Al12": [7.87, 7.43, 9.69], "Al13": [9.04, 1.75, 6.68], "Al14": [6.92, 3.25, 7.72], "Al15": [5.75, 8.58, 8.24], "Al16": [3.57, 0.97, 8.9], "Al17": [7.53, 7.32, 6.59], "Al18": [1.52, 2.68, 6.97], "Al19": [4.56, 9.72, 5.93], "Al20": [3.55, 9.8, 3.42], "Al21": [8.38, 9.15, 2.15], "Al22": [6.75, 5.09, 10.49], "Al23": [5.56, 7.41, 4.66], "Al24": [1.27, 4.99, 5.55], "Al25": [7.17, 3.0, 2.05], "Al26": [10.53, 2.21, 2.16], "Al27": [9.54, 9.46, 4.95], "Al28": [5.02, 1.67, 4.08], "Hf29": [1.59, 10.29, 7.63], "Hf30": [3.28, 8.94, -0.15], "Hf31": [6.68, 10.73, 10.71], "Hf32": [8.6, 4.65, 5.59], "Hf33": [10.26, 10.85, 10.45], "Hf34": [10.01, 4.77, 8.39], "Hf35": [0.98, 8.99, 2.26], "Hf36": [10.34, 6.63, 2.71], "Hf37": [1.98, 3.88, 2.41], "Hf38": [4.54, 4.37, 6.23], "Hf39": [2.85, 7.07, 8.22], "Hf40": [10.35, 7.93, 7.48], "Hf41": [1.39, 2.87, 10.62], "O42": [7.77, 4.12, 0.75], "O43": [2.21, -0.12, 9.38], "O44": [5.91, 6.91, 2.87], "O45": [2.28, 8.47, 3.8], "O46": [3.92, 5.57, 7.66], "O47": [8.78, 2.19, 2.43], "O48": [4.36, 7.45, 0.81], "O49": [1.09, 3.23, 8.57], "O50": [11.25, 6.41, 8.71], "O51": [6.91, 9.18, 9.52], "O52": [6.84, 9.27, 1.28], "O53": [7.34, 1.5, 7.35], "O54": [7.25, 6.62, 4.98], "O55": [9.96, 6.26, 0.68], "O56": [0.4, 1.39, 6.24], "O57": [4.9, 4.82, 10.82], "O58": [1.22, 8.4, 8.51], "O59": [2.63, 2.28, 1.32], "O60": [0.47, 9.01, 6.15], "O61": [5.11, 2.75, 7.21], "O62": [5.61, 2.14, 0.77], "O63": [2.95, 10.68, 4.95], "O64": [8.56, 2.8, 5.08], "O65": [6.7, 4.52, 6.45], "O66": [4.15, 0.7, 2.89], "O67": [4.6, 5.9, 4.83], "O68": [1.1, 2.42, 3.57], "O69": [1.18, 7.02, 1.69], "O70": [2.02, 4.62, 0.33], "O71": [8.42, 10.05, 3.61], "O72": [3.07, 8.68, 6.64], "O73": [6.48, 3.74, 9.33], "O74": [4.26, 8.16, 9.1], "O75": [5.04, 10.22, 7.71], "O76": [9.79, 9.53, 1.17], "O77": [8.03, 0.95, 10.65], "O78": [5.19, 0.65, 5.5], "O79": [3.66, 5.06, 2.17], "O80": [6.91, 6.78, 0.01], "O81": [4.58, 10.53, 11.15], "O82": [8.78, 3.42, 7.53], "O83": [1.17, 5.21, 3.82], "O84": [10.11, 3.74, 10.13], "O85": [3.32, 2.5, 9.88], "O86": [9.06, 6.25, 7.04], "O87": [5.36, 1.34, 9.22], "O88": [10.69, 4.52, 6.23], "O89": [0.11, 0.19, 3.27], "O90": [10.96, 1.52, 0.46], "O91": [6.58, 1.87, 3.36], "O92": [1.4, 6.61, 6.29], "O93": [8.47, 5.59, 9.7], "O94": [8.94, 0.54, 5.42], "O95": [8.76, 8.59, 6.32], "O96": [2.52, 6.86, 10.29], "O97": [2.85, 9.69, 1.76], "O98": [2.57, 1.3, 7.43], "O99": [10.47, 8.35, 3.78], "O100": [6.9, 7.16, 8.23], "O101": [4.43, 3.36, 4.22], "O102": [6.62, 4.52, 2.99], "O103": [9.51, 8.24, 9.44], "O104": [2.5, 3.84, 6.05], "O105": [8.4, 7.4, 2.43], "O106": [5.84, 8.25, 6.37], "O107": [10.1, 0.73, 8.36], "O108": [1.08, 8.97, 11.05], "O109": [10.76, 3.94, 1.51], "O110": [9.09, 5.32, 3.73], "O111": [4.79, 8.92, 4.29], "La112": [0.49, 6.99, 10.68]}}, "gap_in_hse06_ev": 5.98, "gap_in_r2scan_ev": 4.72, "levels": [{"charges": "0/−1", "above_valence_edge_in_hse06_ev": 0.8, "below_conduction_edge_in_hse06_ev": 5.18, "above_valence_edge_in_r2scan_ev": 0.17, "notes_on_hse06": ["Here the spin changes on the atoms beside the La, and hardly on the La itself."]}], "vertical_levels": [{"from_charge": "0", "to_charge": "−1", "above_valence_edge_in_hse06_ev": 2.55, "below_conduction_edge_in_hse06_ev": 3.43}], "states_in_hse06": [{"charge": "0", "unpaired_electrons": 1, "carriers": "on or beside the defect", "lowest_of_the_charges_tried_at_fermi_levels": "below 0.80 eV", "formation_energy_in_r2scan_ev": 3.0, "bonds_of_the_added_La": "O at 2.29, O at 2.31, O at 2.43, O at 2.44, O at 2.51, O at 2.54, O at 2.70, O at 2.85, O at 2.91, O at 3.09 Å", "atoms_with_most_spin": [{"atom": "O96", "spin": 0.64, "from_the_added_atom_angstrom": 2.5, "bonds": "Al at 1.89, Hf at 2.12, La at 2.54, Hf at 2.65 Å"}, {"atom": "O74", "spin": 0.26, "from_the_added_atom_angstrom": 4.3, "bonds": "Al at 1.82, Hf at 2.09, Hf at 2.19 Å"}], "other_minima": [{"uncorrected_energy_over_this_in_hse06_ev": -0.47, "unpaired_electrons": 1, "carriers": "some trapped elsewhere in the film"}, {"uncorrected_energy_over_this_in_hse06_ev": -0.25, "unpaired_electrons": 1, "carriers": "some trapped elsewhere in the film"}, {"uncorrected_energy_over_this_in_hse06_ev": -0.06, "unpaired_electrons": 1, "carriers": "some trapped elsewhere in the film"}, {"uncorrected_energy_over_this_in_hse06_ev": 0.12, "unpaired_electrons": 1, "carriers": "some trapped elsewhere in the film"}], "unpaired_electrons_tried_in_either_method": [1], "starts": {"HSE06": 5, "r²SCAN": 9}, "largest_force_ev_per_angstrom": 0.048, "relaxed_positions_of_atoms_that_moved_over_0.15_angstrom": {"Al2": [1.64, 8.19, 5.29], "Al10": [9.5, 4.51, 0.66], "Al12": [7.73, 7.46, 9.61], "Al15": [5.58, 8.53, 8.21], "Hf36": [10.34, 6.7, 2.94], "Hf39": [2.64, 7.01, 8.0], "O42": [7.84, 3.99, 0.69], "O49": [0.91, 3.05, 8.6], "O50": [11.33, 6.41, 8.38], "O51": [6.7, 9.13, 9.53], "O55": [9.69, 6.14, 1.14], "O69": [1.14, 7.0, 1.9], "O71": [8.53, 10.16, 3.55], "O74": [4.02, 8.18, 9.06], "O84": [10.38, 4.41, 10.28], "O90": [10.9, 1.6, 0.34], "O93": [8.41, 5.71, 9.61], "O96": [2.78, 6.61, 10.07], "O99": [10.62, 8.44, 3.99], "O100": [6.74, 7.14, 8.19], "O103": [9.31, 8.32, 9.27], "O105": [8.42, 7.57, 2.75], "O109": [10.9, 3.83, 1.56], "La112": [0.34, 6.73, 10.76]}}, {"charge": "−1", "unpaired_electrons": 0, "lowest_of_the_charges_tried_at_fermi_levels": "above 0.80 eV", "formation_energy_in_r2scan_ev": 3.17, "correction_included_in_hse06_ev": 0.09, "bonds_of_the_added_La": "O at 2.30, O at 2.34, O at 2.35, O at 2.41, O at 2.44, O at 2.50, O at 2.71, O at 2.88, O at 2.97, O at 3.14 Å", "unpaired_electrons_tried_in_either_method": [0], "starts": {"HSE06": 2, "r²SCAN": 8}, "largest_force_ev_per_angstrom": 0.022, "relaxed_positions_of_atoms_that_moved_over_0.15_angstrom": {"Al2": [1.67, 8.17, 5.33], "Al6": [1.19, 1.0, 4.61], "Al10": [9.5, 4.47, 0.67], "Al13": [8.97, 1.54, 7.07], "Al16": [3.52, 0.91, 9.11], "Al18": [1.64, 2.58, 7.08], "Al25": [7.33, 3.09, 2.19], "Al26": [10.65, 2.13, 2.22], "Al27": [9.55, 9.61, 5.05], "Hf30": [3.21, 8.83, -0.23], "Hf36": [10.35, 6.71, 2.99], "Hf39": [2.7, 7.02, 8.16], "O42": [7.83, 3.96, 0.72], "O43": [2.02, -0.06, 9.46], "O47": [8.91, 2.25, 2.56], "O49": [0.92, 3.04, 8.59], "O50": [11.29, 6.36, 8.4], "O51": [6.73, 9.14, 9.57], "O53": [7.25, 1.44, 7.47], "O55": [9.68, 6.08, 1.2], "O56": [0.61, 1.34, 6.25], "O62": [5.51, 2.0, 0.63], "O63": [3.12, 10.71, 4.91], "O64": [8.1, 2.93, 4.99], "O65": [6.65, 4.62, 6.59], "O69": [1.13, 6.99, 1.93], "O71": [8.5, 10.19, 3.68], "O72": [2.95, 8.74, 6.58], "O74": [4.1, 8.23, 9.0], "O77": [8.07, 0.81, 10.57], "O81": [4.48, 10.53, 10.95], "O84": [10.32, 4.32, 10.26], "O91": [6.58, 1.85, 3.2], "O94": [8.99, 0.74, 5.52], "O98": [2.71, 1.25, 7.53], "O99": [10.61, 8.47, 4.01], "O103": [9.33, 8.31, 9.3], "O105": [8.44, 7.61, 2.75], "O109": [10.9, 3.79, 1.56], "La112": [0.32, 6.65, 10.77]}}]}